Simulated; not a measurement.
{"formula": "LiAc3Fe2O9", "space_group": "P-3m1", "property": "orbital make-up of the electronic states", "method": {"name": "r²SCAN+U (U = 2.5 eV on Fe), with Löwdin's projections of the states", "program": "our DFT code", "known_error": "In our tests on eleven compounds of Cr to Ni, VASP's U, which acts on other orbitals than our DFT code's, gave the d states 1 to 9 points more of the valence edge, in one made the lowest empty state another band's, and moved the d states' centre up by up to 0.4 eV and the anion's p down by up to 0.6 in the five where those were compared, while another choice of orbitals often changes a share by 10 to 60% of itself."}, "notes": ["Our DFT code projects the states on free atoms' orbitals, made orthogonal by Löwdin's method, and our own script averages over energy, so counts and shares are approximate.", "A shell's centre is the mean energy of the middle 80% of its filled states, over all its element's atoms, and its marks are the means around their 10% and 90% points. Its count includes its share of the bonds, so a formally empty shell has one too.", "What a shell has below the lowest energy that is counted, as in the 2s bands of N, O and F, is left out, so its count can be short.", "Energies are from the Fermi level, and states are counted down to −12 eV. A shell may have gaps between its marks, so its centre is a mean and needn't be a level. Weight in a distant band can pull a mark far out, and the centre too.", "The U lowers the filled states of the shell that it acts on and raises the empty ones, so these figures depend on its size.", "Densities of states are of both spins, and are converged to about 5%, except beside narrow peaks and in dips. Those at the Fermi level are averaged over about 0.1 eV, so beside a steep edge they take in its tail.", "The rest of the states lies in shells that aren't named, such as most elements' outer s, or in no orbital, as between the atoms. Most metals' empty p shells aren't projected on, so their neighbours' counts and shares take in part of that weight.", "The d shell of Ac is wide enough to take in part of the neighbours' states, so its weight in the filled states and at the Fermi level can be too high.", "The f shell of Ac is empty in the free atom, so its count is mixed in from other states, and its weight in the filled states and at the Fermi level depends much on the projection.", "The values leave out spin–orbit coupling.", "The remaining notes are on the crystal's structure and ground state.", "r²SCAN+U can choose the wrong magnetic order, or give one to a crystal that really has none."], "caution": "The crystal's structure or ground state is in some doubt; see the notes after the results.", "structure": {"cell": {"a": 5.551, "c": 6.812}, "sites": [["Li", "1a", 0, 0, 0], ["Fe", "2d", "1/3", "2/3", 0.329], ["Ac", "1b", 0, 0, 0.5], ["Ac", "2d", "1/3", "2/3", 0.844], ["O", "3f", 0.5, 0, 0.5], ["O", "6i", 0.1718, 0.8282, 0.1754]], "relaxed_in": "r²SCAN+U (U = 2.5 eV on Fe)", "starting_structure": "a calculated one from the Alexandria database"}, "values": {"filled_shells": {"Fe 3d": {"electrons_per_atom": 5.6, "centre_eV": -6.09, "lower_mark_eV": -7.3, "upper_mark_eV": -2.5}, "Ac 6d": {"electrons_per_atom": 1.0, "centre_eV": -3.32, "lower_mark_eV": -5.4, "upper_mark_eV": -1.9}, "Ac 5f": {"electrons_per_atom": 0.4, "centre_eV": -2.95, "lower_mark_eV": -5.5, "upper_mark_eV": -1.5}, "O 2p": {"electrons_per_atom": 4.8, "centre_eV": -2.86, "lower_mark_eV": -5.4, "upper_mark_eV": -1.3}}, "states_at_the_fermi_level_per_eV_per_atom": 0.084, "mean_states_per_eV_per_atom_in_ranges_from_the_fermi_level": {"−1.5 to 0 eV": 0.32, "−0.3 to 0 eV": 0.2, "0 to 0.3 eV": 0.081, "0 to 1.5 eV": 0.094}, "shares_at_the_fermi_level_percent": {"O 2p": 72, "Fe 3d": 22, "Ac 5f": 1, "the rest": 5}, "states_at_the_fermi_level_per_eV_per_atom_of_its_element": {"Fe 3d": 0.14, "Ac 6d": 0.001, "Ac 5f": 0.004, "O 2p": 0.1}}, "ground_state": {"method": "r²SCAN+U", "program": "our DFT code", "energy_above_hull_meV_per_atom": 29, "magnetic_order": "ferromagnetic"}, "notes_on_the_results": {"notes": ["Within 1.5 eV of the Fermi level the density of states, per eV and atom and averaged over about 0.1 eV, is highest (0.99) at the lower end of that range. Within 1.5 eV of the Fermi level it is lowest (0.018) at +1.35 eV.", "The remaining notes are on the crystal's structure and ground state.", "The Fe ions lie on a symmetry axis and, by a rough count from the net moment, may have their d level partly filled, and no run started from a Jahn–Teller distortion that alternates from ion to ion. So r²SCAN+U could have missed a gap that needs such a distortion, or an order of the orbitals or charges.", "The electrons with a U may settle in several states, and this is the lowest that a search found in this cell.", "The crystal comes out as a metal with its U, which suits insulators: a U favours moments, and an order of charges or orbitals that would open a gap can be missed."]}, "run_times": {"this_property": ["Our DFT code, r²SCAN+U single point with density of states (15 atoms, 320 k-points, 1,960-point k-mesh for the density of states, spin-polarised): 95 s on 16 vCPUs (Intel Xeon)."]}}